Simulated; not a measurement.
{"formula": "Pu2Ir3Si", "space_group": "R-3m", "property": "relaxed structure and formation energy", "method": {"name": "r²SCAN", "program": "dft", "known_error": "On compounds of Pa to Cm in our tests, with or without rVV10, it missed over 50 measured formation enthalpies by 0.07 to 0.08 eV per atom and 147 volumes by 2.2% on average."}, "notes": ["A learned potential took the relaxation's first steps, and DFT finished it. No distortion of lower symmetry was looked for, except any that an order of spins or orbitals brings, so the crystal may be unstable against one.", "The values with spin–orbit coupling rest on a further run, with no atom moved and the spins started along c. All the others leave it out. With Pa to Cm we haven't tested the coupling's effect on the formation energy against measurement, and it can differ much between functionals and between programs.", "The hull is built from a list of measured and predicted phases of these elements, in the same method. Most of those were relaxed by a learned potential and then loosely by DFT, which in a few left the potential's cell as it was.", "In our tests the cohesive energies of 22 transition metals missed by 0.4 eV per atom on average, and a compound carries its elements' errors in proportion.", "In our tests the cohesive energies of Th to Cm missed by up to 1 eV per atom.", "The density takes Pu's mass number as 244.", "The states at the Fermi level are averaged over about 0.1 eV.", "Our list of phases has no other structure of this formula, so none was compared.", "A partly filled 5f shell has several states in r²SCAN, and a calculation can end in one that is up to 0.1 eV per atom above the lowest, with another gap and another ranking of the magnetic orders. In our tests, r²SCAN's volumes for metals with moments on plutonium ran from 6% too small to 10% too large.", "The moments on plutonium are the spins alone, without the orbital moment, which opposes the spin and is usually as large or larger. The real moments on plutonium, and their order, may be quite different, and in many such metals they vanish. With five 5f electrons plutonium's real moment is about 1 μB at most, and with six it is zero, so a larger spin here doesn't mean a larger real moment.", "Plutonium has no stable isotope, so this crystal is radioactive.", "DFT can miss strong correlation in the 5f bands of plutonium, so the real states at the Fermi level may be quite different.", "r²SCAN can give a metal moments that are too large, or that the real one lacks, and can choose the wrong order."], "caution": "Some of these results are doubtful; see the notes after them.", "values": {"formation_energy_eV_per_atom": -0.888, "energy_above_hull_meV_per_atom": 0, "cohesive_energy_eV_per_atom": 6.31, "band_gap_eV": 0.0, "states_at_fermi_level_per_eV_per_atom": 0.81, "unenhanced_sommerfeld_coefficient_mJ_per_K2_per_mol_of_atoms": 1.9, "density_g_per_cm3": 17.43, "volume_Å3_per_atom": 17.35, "magnetic_order": "antiferromagnetic", "kind_of_order_is_decided_in_this_method": true, "net_moment_μB_per_formula_unit": 0.0, "formation_energy_with_spin_orbit_eV_per_atom": -0.909, "band_gap_with_spin_orbit_eV": 0.0, "states_at_fermi_level_with_spin_orbit_per_eV_per_atom": 0.87, "dimensions_of_bonding": 3, "is_polar": false, "nearest_neighbours_Å": {"Ir–Si": 2.51, "Pu–Pu": 2.78}, "neighbours": {"Pu": "4 Pu (1 at 2.78 and 3 at 3.40 Å), 9 Ir (3 at 2.95 and 6 at 3.12 Å) and 3 Si at 3.27 Å", "Ir": "2 Si at 2.51 Å (180° apart), 4 Ir at 2.79 Å and 6 Pu (2 at 2.95 and 4 at 3.12 Å)", "Si": "6 Ir at 2.51 Å and 6 Pu at 3.27 Å [icosahedron]"}, "lowest_mixture_of_other_formulas": [{"formula": "PuIr2Si", "space_group": "I4_1/amd", "share_of_atoms": 0.667, "formation_energy_eV_per_atom": -0.977, "structure_is_by_analogy": true}, {"formula": "Pu5Ir4", "space_group": "Pnma", "share_of_atoms": 0.25, "formation_energy_eV_per_atom": -0.669, "structure_is_from": "the Materials Project"}, {"formula": "PuIr2", "space_group": "Fd-3m", "share_of_atoms": 0.083, "formation_energy_eV_per_atom": -0.699}], "energy_above_that_mixture_meV_per_atom": -11}, "structure": {"cell": {"a": 5.578, "c": 11.588}, "sites": [["Pu", "6c", 0, 0, 0.38], ["Ir", "9d", 0.5, 0, 0.5], ["Si", "3a", 0, 0, 0]], "relaxed_in": "r²SCAN", "before_relaxation": {"source": "a calculated one from the Alexandria database", "space_group": "R-3m", "cell": {"a": 5.549, "c": 11.8}, "sites": [["Pu", "6c", 0, 0, 0.3788], ["Ir", "9d", 0.5, 0, 0.5], ["Si", "3a", 0, 0, 0]]}}, "notes_on_the_results": {"notes": ["The formation energy is relative to distorted δ-Pu (not its usual form, antiferromagnetic in r²SCAN, unlike the real metal), fcc Ir and diamond Si.", "The relaxed crystal is itself among the listed phases, one from Alexandria.", "In its magnetic order, a distortion shifts atoms by up to 0.01 Å, which is averaged out in the structure that is given."]}, "run_times": {"relaxation_and_ground_state": ["The learned potential PET-OMat, first guess at the structure, which DFT may not use (6 atoms): 9 s on 4 vCPUs (Intel Xeon).", "r²SCAN single point, 7 runs (spin-polarised): from 26 s (6 atoms, 80 k-points) to 2.1 min (6 atoms, 10×10×10 k-mesh) on 4 vCPUs (Intel Xeon), summing to 8.2 min.", "r²SCAN single point, 14 runs (spin-polarised): from 32 s (12 atoms, 256 k-points, light settings) to 25 min (12 atoms, 864 k-points) on 16 vCPUs (Intel Xeon), summing to 84 min.", "r²SCAN single point, 2 runs (24 atoms, spin-polarised): 8.7 min (128 k-points, light settings) and 50 min (432 k-points) on 32 vCPUs (Intel Xeon).", "r²SCAN relaxation, 7 runs (spin-polarised): from 1.9 min (6 atoms, 500 k-points, 6 steps) to 34 min (24 atoms, 432 k-points, 6 steps) on 16 vCPUs, summing to 97 min.", "r²SCAN single point with band energies (24 atoms, 432 k-points, bands at 177 k-points, spin-polarised): 11 min on 16 vCPUs (Intel Xeon).", "r²SCAN single point with density of states (24 atoms, 45 k-points, 360-point k-mesh for the density of states, spin-polarised): 76 s on 16 vCPUs (Intel Xeon).", "r²SCAN+SOC single point with density of states (24 atoms, 45 k-points, 360-point k-mesh for the density of states): 35 min on 16 vCPUs (Intel Xeon).", "Together these used 93 vCPU-hours."]}}